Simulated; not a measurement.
{"formula": "Ce2FeIr3Si4", "space_group": "P-4m2", "property": "Mössbauer parameters", "of": {"nucleus": "193Ir"}, "method": {"name": "r²SCAN", "program": "dft", "known_error": "These runs use the DFT code's usual PAW data, as the ground state did."}, "notes": ["The hyperfine field rests on the calculated magnetic order, leaves out its orbital and dipolar parts, which can be as large, and isn't given as a value. It has hardly been tested at this nucleus, and may be several times off.", "Spin–orbit coupling is left out, which can move the gradients at and beside Ce and Ir. In our tests it moved some heavy elements' by next to nothing, and Bi's in Bi₂Se₃ by over half.", "The gradients are those of the magnetic state, whose order, uneven filling of the orbitals or slight distortion can give a site a gradient or an asymmetry that the structure's symmetry forbids.", "The remaining notes are on the crystal's structure and ground state.", "r²SCAN leaves the 4f electron of trivalent Ce at the Fermi level, which can make an insulator a metal. A partly filled 4f shell has several states in r²SCAN, and a calculation can end in one that is up to 0.1 eV per atom above the lowest.", "r²SCAN can give a metal moments that are too large, or that the real one lacks, and can choose the wrong order."], "caution": "The crystal's structure or ground state is in some doubt; see the notes after the results.", "values": {"sites": {"Ir1": {"isomer_shift_mm_per_s": 0.62, "quadrupole_splitting_mm_per_s": -0.05, "Vzz_1e21_V_per_m2": -0.34, "asymmetry": 0.23, "Vzz_axis": "at 14° to its shortest bond (to Si)", "contact_hyperfine_field_T": null}, "Ir2": {"isomer_shift_mm_per_s": 0.02, "quadrupole_splitting_mm_per_s": -0.83, "Vzz_1e21_V_per_m2": -5.38, "asymmetry": 0.02, "Vzz_axis": "along c", "contact_hyperfine_field_T": null}, "Ir3": {"isomer_shift_mm_per_s": 0.01, "quadrupole_splitting_mm_per_s": -0.95, "Vzz_1e21_V_per_m2": -6.14, "asymmetry": 0.04, "Vzz_axis": "along c", "contact_hyperfine_field_T": null}}, "mean_isomer_shift_mm_per_s": 0.22}, "structure": {"cell": {"a": 4.088, "c": 9.989}, "sites": [["Ce", "2g", 0, 0.5, 0.2432], ["Fe", "1a", 0, 0, 0], ["Ir", "1b", 0.5, 0.5, 0], ["Ir", "1c", 0.5, 0.5, 0.5], ["Ir", "1d", 0, 0, 0.5], ["Si", "2g", 0, 0.5, 0.6266], ["Si", "2g", 0, 0.5, 0.8821]], "relaxed_in": "r²SCAN", "starting_structure": "a calculated one, made by putting other elements into a structure from the Materials Project or the Crystallography Open Database and relaxing it with the learned potential PET-OMat"}, "ground_state": {"method": "r²SCAN", "program": "dft", "energy_above_hull_meV_per_atom": 0, "magnetic_order": "antiferromagnetic", "kind_of_order_is_decided_in_this_method": false}, "notes_on_the_results": {"notes": ["The parameters are for atoms at rest. Velocities are for the γ ray of 73 keV. The splitting has the sign of eQVzz, for the ground level's tabulated quadrupole moment Q of +751 mb (Stone, IAEA, INDC(NDS)-0833, 2021). A site's number counts its element's sites in the structure's order.", "At Ir1 the calculation gives a contact hyperfine field of size 0.1 T.", "At Ir2 the calculation gives a contact hyperfine field of size 0.3 T.", "At Ir3 the calculation gives a contact hyperfine field of size 1.2 T.", "By Löwdin's projections in the DFT code, Ir1's d orbitals hold 8.06 electrons, and dxy + dx²−y² − (dxz + dyz)/2 − dz² is −0.02, with z along the axis of Vzz; Ir2's d orbitals hold 8.04 electrons, and dxy + dx²−y² − (dxz + dyz)/2 − dz² is −0.12, with z along the axis of Vzz; Ir3's d orbitals hold 8.04 electrons, and dxy + dx²−y² − (dxz + dyz)/2 − dz² is −0.13, with z along the axis of Vzz. These counts move charge from anions to cations, so they compare only between sites with like neighbours, and to about 0.03 electron. A positive imbalance makes Vzz more positive, but uneven p orbitals, which aren't counted, often outweigh it.", "The isomer shift is against Ir metal, from the density at the nucleus by a straight line that is fitted to the measured shifts of 7 sites. So few sites make the known error itself unsure, and five of them are complex ions, which we calculated in salts of our own choice.", "The remaining notes are on the crystal's structure and ground state.", "The magnetic order is undecided, since the lowest states are too close to rank with confidence."]}, "run_times": {"this_property": ["r²SCAN single point with electric field gradients (20 atoms, 540 k-points, spin-polarised): 6.3 min on 16 vCPUs (Intel Xeon).", "r²SCAN single point with electric field gradients on a coarser k-mesh as a check (20 atoms, 252 k-points, spin-polarised): 3.8 min on 16 vCPUs (Intel Xeon).", "r²SCAN single point (20 atoms, 288 k-points, spin-polarised): 5.7 min on 16 vCPUs (Intel Xeon).", "Together these used 4.2 vCPU-hours."]}}